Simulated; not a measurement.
{"formula": "Zr2ON2", "space_group": "P1", "property": "Raman spectrum", "method": {"name": "harmonic modes at Γ, from force constants, Born charges and Raman tensors by perturbation theory in r²SCAN, with Placzek's formula for a powder's areas at 532 nm and 300 K, off resonance", "program": "The DFT code, with our own scripts for the modes, their symmetries and their areas", "known_error": "In our tests on 40 insulators, half of 110 measured Raman lines were met within 1.4%, and nine in ten within 7%; the line of largest area was the one that is measured strongest in 8 of 10 crystals (whose spectra we took from memory), and no efficiency was set against a measured one."}, "notes": ["Strongest means of largest area. Widths aren't calculated, and a narrow line may stand taller.", "Only a few kinds of bond are examined in naming a mode's motion, so it may also stretch others.", "Stability away from Γ wasn't calculated.", "The remaining notes are on the crystal's structure and ground state.", "The gap in r²SCAN is typically 20 to 30% too narrow, by our tests."], "caution": "Some of these results are doubtful; see the notes after them.", "structure": {"cell": {"a": 8.772, "b": 8.777, "c": 8.796, "alpha": 109.43, "beta": 109.42, "gamma": 109.43}, "sites": [["Zr", "1a", 0, 0, 0], ["Zr", "1a", 0.0034, 0.5009, 0.4927], ["Zr", "1a", 0.0417, 0.7843, 0.3204], ["Zr", "1a", 0.2204, 0.7494, 0.0427], ["Zr", "1a", 0.2468, 0.0384, 0.7793], ["Zr", "1a", 0.255, 0.5306, 0.274], ["Zr", "1a", 0.2833, 0.3145, 0.5337], ["Zr", "1a", 0.4686, 0.2919, 0.2493], ["Zr", "1a", 0.5011, 0.0689, 0.5691], ["Zr", "1a", 0.5083, 0.5642, 0.0707], ["Zr", "1a", 0.5472, 0.7828, 0.8189], ["Zr", "1a", 0.7258, 0.2554, 0.0321], ["Zr", "1a", 0.7561, 0.5425, 0.7958], ["Zr", "1a", 0.7682, 0.0334, 0.2855], ["Zr", "1a", 0.7939, 0.8163, 0.5347], ["Zr", "1a", 0.9738, 0.2852, 0.7532], ["O", "1a", 0.2691, 0.9977, 0.0209], ["O", "1a", 0.2881, 0.5862, 0.5601], ["O", "1a", 0.4779, 0.9811, 0.7651], ["O", "1a", 0.4828, 0.814, 0.0487], ["O", "1a", 0.5336, 0.2929, 0.51], ["O", "1a", 0.7093, 0.0237, 0.5082], ["O", "1a", 0.7205, 0.2746, 0.3046], ["O", "1a", 0.9924, 0.5461, 0.7497], ["N", "1a", 0.0186, 0.7618, 0.5628], ["N", "1a", 0.0258, 0.2645, 0.5219], ["N", "1a", 0.0286, 0.0806, 0.7959], ["N", "1a", 0.2144, 0.2612, 0.255], ["N", "1a", 0.222, 0.4937, 0.0114], ["N", "1a", 0.2513, 0.0718, 0.5507], ["N", "1a", 0.3071, 0.8094, 0.3191], ["N", "1a", 0.4964, 0.303, 0.0142], ["N", "1a", 0.5145, 0.5245, 0.8152], ["N", "1a", 0.528, 0.5654, 0.3303], ["N", "1a", 0.7394, 0.7598, 0.7379], ["N", "1a", 0.7636, 0.3014, 0.8239], ["N", "1a", 0.7889, 0.7995, 0.2727], ["N", "1a", 0.7944, 0.0447, 0.0563], ["N", "1a", 0.9824, 0.4986, 0.2432], ["N", "1a", 0.984, 0.7709, 0.0531]], "relaxed_in": "r²SCAN", "starting_structure": "a calculated one from the Materials Project"}, "values": {"lines_allowed_by_symmetry": 117, "strongest_line_cm-1": 472, "strongest_line_percent_of_area": 5, "strongest_line_efficiency_1e-9_per_cm_per_sr": 130, "total_efficiency_1e-9_per_cm_per_sr": 2900, "lines": [{"frequency_cm-1": 125, "symmetry": "A", "area_percent_of_strongest": 6, "kinetic_energy_and_motion": "Zr 96%"}, {"frequency_cm-1": 131, "symmetry": "A", "area_percent_of_strongest": 6, "kinetic_energy_and_motion": "Zr 95%"}, {"frequency_cm-1": 131, "symmetry": "A", "area_percent_of_strongest": 8, "kinetic_energy_and_motion": "Zr 95%"}, {"frequency_cm-1": 133, "symmetry": "A", "area_percent_of_strongest": 7, "kinetic_energy_and_motion": "Zr 95%"}, {"frequency_cm-1": 140, "symmetry": "A", "area_percent_of_strongest": 11, "kinetic_energy_and_motion": "Zr 96%"}, {"frequency_cm-1": 142, "symmetry": "A", "area_percent_of_strongest": 25, "kinetic_energy_and_motion": "Zr 95%"}, {"frequency_cm-1": 143, "symmetry": "A", "area_percent_of_strongest": 31, "kinetic_energy_and_motion": "Zr 96%"}, {"frequency_cm-1": 144, "symmetry": "A", "area_percent_of_strongest": 12, "kinetic_energy_and_motion": "Zr 96%"}, {"frequency_cm-1": 145, "symmetry": "A", "area_percent_of_strongest": 38, "kinetic_energy_and_motion": "Zr 96%"}, {"frequency_cm-1": 146, "symmetry": "A", "area_percent_of_strongest": 14, "kinetic_energy_and_motion": "Zr 95%"}, {"frequency_cm-1": 151, "symmetry": "A", "area_percent_of_strongest": 9, "kinetic_energy_and_motion": "Zr 95%"}, {"frequency_cm-1": 155, "symmetry": "A", "area_percent_of_strongest": 8, "kinetic_energy_and_motion": "Zr 96%"}, {"frequency_cm-1": 158, "symmetry": "A", "area_percent_of_strongest": 9, "kinetic_energy_and_motion": "Zr 96%"}, {"frequency_cm-1": 159, "symmetry": "A", "area_percent_of_strongest": 9, "kinetic_energy_and_motion": "Zr 96%"}, {"frequency_cm-1": 161, "symmetry": "A", "area_percent_of_strongest": 6, "kinetic_energy_and_motion": "Zr 96%"}, {"frequency_cm-1": 163, "symmetry": "A", "area_percent_of_strongest": 14, "kinetic_energy_and_motion": "Zr 94%"}, {"frequency_cm-1": 165, "symmetry": "A", "area_percent_of_strongest": 9, "kinetic_energy_and_motion": "Zr 95%"}, {"frequency_cm-1": 170, "symmetry": "A", "area_percent_of_strongest": 7, "kinetic_energy_and_motion": "Zr 95%"}, {"frequency_cm-1": 171, "symmetry": "A", "area_percent_of_strongest": 6, "kinetic_energy_and_motion": "Zr 97%"}, {"frequency_cm-1": 178, "symmetry": "A", "area_percent_of_strongest": 1, "kinetic_energy_and_motion": "Zr 96%"}, {"frequency_cm-1": 180, "symmetry": "A", "area_percent_of_strongest": 4, "kinetic_energy_and_motion": "Zr 96%"}, {"frequency_cm-1": 185, "symmetry": "A", "area_percent_of_strongest": 3, "kinetic_energy_and_motion": "Zr 96%"}, {"frequency_cm-1": 193, "symmetry": "A", "area_percent_of_strongest": 11, "kinetic_energy_and_motion": "Zr 95%"}, {"frequency_cm-1": 194, "symmetry": "A", "area_percent_of_strongest": 13, "kinetic_energy_and_motion": "Zr 94%"}, {"frequency_cm-1": 199, "symmetry": "A", "area_percent_of_strongest": 18, "kinetic_energy_and_motion": "Zr 95%"}, {"frequency_cm-1": 206, "symmetry": "A", "area_percent_of_strongest": 11, "kinetic_energy_and_motion": "Zr 95%"}, {"frequency_cm-1": 208, "symmetry": "A", "area_percent_of_strongest": 5, "kinetic_energy_and_motion": "Zr 93%"}, {"frequency_cm-1": 211, "symmetry": "A", "area_percent_of_strongest": 4, "kinetic_energy_and_motion": "Zr 93%"}, {"frequency_cm-1": 217, "symmetry": "A", "area_percent_of_strongest": 10, "kinetic_energy_and_motion": "Zr 90%"}, {"frequency_cm-1": 223, "symmetry": "A", "area_percent_of_strongest": 3, "kinetic_energy_and_motion": "Zr 92%"}, {"frequency_cm-1": 244, "symmetry": "A", "area_percent_of_strongest": 11, "kinetic_energy_and_motion": "Zr 71%, O 22%"}, {"frequency_cm-1": 245, "symmetry": "A", "area_percent_of_strongest": 8, "kinetic_energy_and_motion": "Zr 70%, O 23%"}, {"frequency_cm-1": 251, "symmetry": "A", "area_percent_of_strongest": 13, "kinetic_energy_and_motion": "Zr 78%"}, {"frequency_cm-1": 256, "symmetry": "A", "area_percent_of_strongest": 8, "kinetic_energy_and_motion": "Zr 76%, O 17%"}, {"frequency_cm-1": 258, "symmetry": "A", "area_percent_of_strongest": 9, "kinetic_energy_and_motion": "Zr 72%, O 22%"}, {"frequency_cm-1": 261, "symmetry": "A", "area_percent_of_strongest": 20, "kinetic_energy_and_motion": "Zr 87%"}, {"frequency_cm-1": 262, "symmetry": "A", "area_percent_of_strongest": 19, "kinetic_energy_and_motion": "Zr 85%"}, {"frequency_cm-1": 263, "symmetry": "A", "area_percent_of_strongest": 2, "kinetic_energy_and_motion": "Zr 82%"}, {"frequency_cm-1": 266, "symmetry": "A", "area_percent_of_strongest": 4, "kinetic_energy_and_motion": "Zr 87%"}, {"frequency_cm-1": 269, "symmetry": "A", "area_percent_of_strongest": 2, "kinetic_energy_and_motion": "Zr 92%"}, {"frequency_cm-1": 270, "symmetry": "A", "area_percent_of_strongest": 16, "kinetic_energy_and_motion": "Zr 85%"}, {"frequency_cm-1": 275, "symmetry": "A", "area_percent_of_strongest": 10, "kinetic_energy_and_motion": "Zr 87%"}, {"frequency_cm-1": 287, "symmetry": "A", "area_percent_of_strongest": 5, "kinetic_energy_and_motion": "O 58%, Zr 28%; stretches Zr–O"}, {"frequency_cm-1": 294, "symmetry": "A", "area_percent_of_strongest": 3, "kinetic_energy_and_motion": "O 62%, Zr 20%, N 18%; stretches Zr–O"}, {"frequency_cm-1": 298, "symmetry": "A", "area_percent_of_strongest": 3, "kinetic_energy_and_motion": "O 61%, Zr 24%, N 15%; stretches Zr–O"}, {"frequency_cm-1": 302, "symmetry": "A", "area_percent_of_strongest": 2, "kinetic_energy_and_motion": "O 63%, N 21%, Zr 16%; stretches Zr–O"}, {"frequency_cm-1": 309, "symmetry": "A", "area_percent_of_strongest": 2, "kinetic_energy_and_motion": "O 44%, Zr 39%, N 17%; stretches Zr–O"}, {"frequency_cm-1": 319, "symmetry": "A", "area_percent_of_strongest": 3, "kinetic_energy_and_motion": "O 66%, Zr 18%, N 16%; stretches Zr–O"}, {"frequency_cm-1": 322, "symmetry": "A", "area_percent_of_strongest": 4, "kinetic_energy_and_motion": "O 70%, Zr 18%; stretches Zr–O"}, {"frequency_cm-1": 328, "symmetry": "A", "area_percent_of_strongest": 5, "kinetic_energy_and_motion": "O 57%, N 22%, Zr 21%; stretches Zr–O"}, {"frequency_cm-1": 331, "symmetry": "A", "area_percent_of_strongest": 7, "kinetic_energy_and_motion": "O 63%, N 21%, Zr 16%; stretches Zr–O"}, {"frequency_cm-1": 334, "symmetry": "A", "area_percent_of_strongest": 7, "kinetic_energy_and_motion": "O 49%, Zr 28%, N 23%; stretches Zr–O"}, {"frequency_cm-1": 336, "symmetry": "A", "area_percent_of_strongest": 9, "kinetic_energy_and_motion": "Zr 63%, O 24%"}, {"frequency_cm-1": 340, "symmetry": "A", "area_percent_of_strongest": 4, "kinetic_energy_and_motion": "Zr 60%, O 26%"}, {"frequency_cm-1": 343, "symmetry": "A", "area_percent_of_strongest": 4, "kinetic_energy_and_motion": "Zr 78%, O 15%"}, {"frequency_cm-1": 346, "symmetry": "A", "area_percent_of_strongest": 5, "kinetic_energy_and_motion": "O 44%, N 34%, Zr 22%"}, {"frequency_cm-1": 354, "symmetry": "A", "area_percent_of_strongest": 15, "kinetic_energy_and_motion": "O 63%, N 26%; stretches Zr–O"}, {"frequency_cm-1": 358, "symmetry": "A", "area_percent_of_strongest": 11, "kinetic_energy_and_motion": "O 45%, N 35%, Zr 20%"}, {"frequency_cm-1": 363, "symmetry": "A", "area_percent_of_strongest": 12, "kinetic_energy_and_motion": "O 66%, N 24%; stretches Zr–O"}, {"frequency_cm-1": 367, "symmetry": "A", "area_percent_of_strongest": 14, "kinetic_energy_and_motion": "O 56%, N 29%; stretches Zr–O and Zr–N"}, {"frequency_cm-1": 371, "symmetry": "A", "area_percent_of_strongest": 32, "kinetic_energy_and_motion": "N 47%, O 46%"}, {"frequency_cm-1": 378, "symmetry": "A", "area_percent_of_strongest": 12, "kinetic_energy_and_motion": "N 50%, O 39%; stretches Zr–N and Zr–O"}, {"frequency_cm-1": 382, "symmetry": "A", "area_percent_of_strongest": 18, "kinetic_energy_and_motion": "N 64%, O 31%; stretches Zr–N"}, {"frequency_cm-1": 393, "symmetry": "A", "area_percent_of_strongest": 24, "kinetic_energy_and_motion": "O 52%, N 38%; stretches Zr–O and Zr–N"}, {"frequency_cm-1": 395, "symmetry": "A", "area_percent_of_strongest": 22, "kinetic_energy_and_motion": "N 61%, O 32%; stretches Zr–N and Zr–O"}, {"frequency_cm-1": 400, "symmetry": "A", "area_percent_of_strongest": 12, "kinetic_energy_and_motion": "N 49%, O 44%; stretches Zr–O and Zr–N"}, {"frequency_cm-1": 409, "symmetry": "A", "area_percent_of_strongest": 24, "kinetic_energy_and_motion": "N 61%, O 33%; stretches Zr–N and Zr–O"}, {"frequency_cm-1": 410, "symmetry": "A", "area_percent_of_strongest": 17, "kinetic_energy_and_motion": "N 63%, O 29%; stretches Zr–N"}, {"frequency_cm-1": 416, "symmetry": "A", "area_percent_of_strongest": 25, "kinetic_energy_and_motion": "N 64%, O 26%; stretches Zr–N"}, {"frequency_cm-1": 420, "symmetry": "A", "area_percent_of_strongest": 19, "kinetic_energy_and_motion": "N 67%, O 28%; stretches Zr–N"}, {"frequency_cm-1": 424, "symmetry": "A", "area_percent_of_strongest": 36, "kinetic_energy_and_motion": "N 70%, O 23%; stretches Zr–N"}, {"frequency_cm-1": 429, "symmetry": "A", "area_percent_of_strongest": 46, "kinetic_energy_and_motion": "N 62%, O 32%; stretches Zr–N and Zr–O"}, {"frequency_cm-1": 434, "symmetry": "A", "area_percent_of_strongest": 49, "kinetic_energy_and_motion": "N 74%, O 21%; stretches Zr–N"}, {"frequency_cm-1": 439, "symmetry": "A", "area_percent_of_strongest": 43, "kinetic_energy_and_motion": "N 71%, O 24%; stretches Zr–N"}, {"frequency_cm-1": 448, "symmetry": "A", "area_percent_of_strongest": 65, "kinetic_energy_and_motion": "N 60%, O 34%; stretches Zr–N and Zr–O"}, {"frequency_cm-1": 448, "symmetry": "A", "area_percent_of_strongest": 45, "kinetic_energy_and_motion": "N 85%; stretches Zr–N"}, {"frequency_cm-1": 450, "symmetry": "A", "area_percent_of_strongest": 82, "kinetic_energy_and_motion": "N 80%; stretches Zr–N"}, {"frequency_cm-1": 459, "symmetry": "A", "area_percent_of_strongest": 71, "kinetic_energy_and_motion": "N 70%, O 26%; stretches Zr–N"}, {"frequency_cm-1": 462, "symmetry": "A", "area_percent_of_strongest": 55, "kinetic_energy_and_motion": "N 72%, O 23%; stretches Zr–N"}, {"frequency_cm-1": 467, "symmetry": "A", "area_percent_of_strongest": 77, "kinetic_energy_and_motion": "N 70%, O 25%; stretches Zr–N"}, {"frequency_cm-1": 472, "symmetry": "A", "area_percent_of_strongest": 100, "kinetic_energy_and_motion": "N 80%, O 16%; stretches Zr–N"}, {"frequency_cm-1": 474, "symmetry": "A", "area_percent_of_strongest": 33, "kinetic_energy_and_motion": "N 73%, O 23%; stretches Zr–N"}, {"frequency_cm-1": 478, "symmetry": "A", "area_percent_of_strongest": 55, "kinetic_energy_and_motion": "N 78%, O 17%; stretches Zr–N"}, {"frequency_cm-1": 480, "symmetry": "A", "area_percent_of_strongest": 82, "kinetic_energy_and_motion": "N 88%; stretches Zr–N"}, {"frequency_cm-1": 491, "symmetry": "A", "area_percent_of_strongest": 81, "kinetic_energy_and_motion": "N 80%, O 16%; stretches Zr–N"}, {"frequency_cm-1": 497, "symmetry": "A", "area_percent_of_strongest": 59, "kinetic_energy_and_motion": "N 67%, O 29%; stretches Zr–N"}, {"frequency_cm-1": 498, "symmetry": "A", "area_percent_of_strongest": 45, "kinetic_energy_and_motion": "N 78%, O 18%; stretches Zr–N"}, {"frequency_cm-1": 503, "symmetry": "A", "area_percent_of_strongest": 26, "kinetic_energy_and_motion": "N 86%; stretches Zr–N"}, {"frequency_cm-1": 514, "symmetry": "A", "area_percent_of_strongest": 25, "kinetic_energy_and_motion": "N 84%; stretches Zr–N"}, {"frequency_cm-1": 525, "symmetry": "A", "area_percent_of_strongest": 14, "kinetic_energy_and_motion": "N 70%, O 28%; stretches Zr–N"}, {"frequency_cm-1": 528, "symmetry": "A", "area_percent_of_strongest": 7, "kinetic_energy_and_motion": "N 72%, O 26%; stretches Zr–N"}, {"frequency_cm-1": 531, "symmetry": "A", "area_percent_of_strongest": 18, "kinetic_energy_and_motion": "N 72%, O 26%; stretches Zr–N"}, {"frequency_cm-1": 533, "symmetry": "A", "area_percent_of_strongest": 25, "kinetic_energy_and_motion": "N 52%, O 47%; stretches Zr–O and Zr–N"}, {"frequency_cm-1": 543, "symmetry": "A", "area_percent_of_strongest": 25, "kinetic_energy_and_motion": "N 70%, O 27%; stretches Zr–N"}, {"frequency_cm-1": 548, "symmetry": "A", "area_percent_of_strongest": 16, "kinetic_energy_and_motion": "N 83%, O 15%; stretches Zr–N"}, {"frequency_cm-1": 554, "symmetry": "A", "area_percent_of_strongest": 28, "kinetic_energy_and_motion": "N 68%, O 31%; stretches Zr–N"}, {"frequency_cm-1": 559, "symmetry": "A", "area_percent_of_strongest": 8, "kinetic_energy_and_motion": "N 85%; stretches Zr–N"}, {"frequency_cm-1": 566, "symmetry": "A", "area_percent_of_strongest": 22, "kinetic_energy_and_motion": "N 76%, O 23%; stretches Zr–N"}, {"frequency_cm-1": 571, "symmetry": "A", "area_percent_of_strongest": 3, "kinetic_energy_and_motion": "N 84%; stretches Zr–N"}, {"frequency_cm-1": 586, "symmetry": "A", "area_percent_of_strongest": 12, "kinetic_energy_and_motion": "N 74%, O 24%; stretches Zr–N"}, {"frequency_cm-1": 587, "symmetry": "A", "area_percent_of_strongest": 9, "kinetic_energy_and_motion": "N 84%; stretches Zr–N"}, {"frequency_cm-1": 598, "symmetry": "A", "area_percent_of_strongest": 2, "kinetic_energy_and_motion": "N 80%, O 19%; stretches Zr–N"}, {"frequency_cm-1": 626, "symmetry": "A", "area_percent_of_strongest": 14, "kinetic_energy_and_motion": "N 87%; stretches Zr–N"}, {"frequency_cm-1": 653, "symmetry": "A", "area_percent_of_strongest": 6, "kinetic_energy_and_motion": "N 86%; stretches Zr–N"}, {"frequency_cm-1": 654, "symmetry": "A", "area_percent_of_strongest": 8, "kinetic_energy_and_motion": "N 68%, O 29%; stretches Zr–N"}, {"frequency_cm-1": 660, "symmetry": "A", "area_percent_of_strongest": 7, "kinetic_energy_and_motion": "N 85%; stretches Zr–N"}, {"frequency_cm-1": 671, "symmetry": "A", "area_percent_of_strongest": 3, "kinetic_energy_and_motion": "N 81%, O 15%; stretches Zr–N"}, {"frequency_cm-1": 685, "symmetry": "A", "area_percent_of_strongest": 2, "kinetic_energy_and_motion": "N 81%; stretches Zr–N"}, {"frequency_cm-1": 694, "symmetry": "A", "area_percent_of_strongest": 5, "kinetic_energy_and_motion": "N 80%, O 17%; stretches Zr–N"}, {"frequency_cm-1": 698, "symmetry": "A", "area_percent_of_strongest": 8, "kinetic_energy_and_motion": "N 89%; stretches Zr–N"}, {"frequency_cm-1": 709, "symmetry": "A", "area_percent_of_strongest": 6, "kinetic_energy_and_motion": "N 90%; stretches Zr–N"}, {"frequency_cm-1": 722, "symmetry": "A", "area_percent_of_strongest": 10, "kinetic_energy_and_motion": "N 85%; stretches Zr–N"}, {"frequency_cm-1": 723, "symmetry": "A", "area_percent_of_strongest": 9, "kinetic_energy_and_motion": "N 90%; stretches Zr–N"}, {"frequency_cm-1": 730, "symmetry": "A", "area_percent_of_strongest": 20, "kinetic_energy_and_motion": "N 84%; stretches Zr–N"}, {"frequency_cm-1": 740, "symmetry": "A", "area_percent_of_strongest": 23, "kinetic_energy_and_motion": "N 87%; stretches Zr–N"}, {"frequency_cm-1": 751, "symmetry": "A", "area_percent_of_strongest": 15, "kinetic_energy_and_motion": "N 90%; stretches Zr–N"}, {"frequency_cm-1": 764, "symmetry": "A", "area_percent_of_strongest": 18, "kinetic_energy_and_motion": "N 93%; stretches Zr–N"}], "optical_modes_by_where_symmetry_allows_them": {"Raman and infrared": "117A"}, "mean_electronic_permittivity": 7.04}, "ground_state": {"method": "r²SCAN", "program": "dft", "energy_above_hull_meV_per_atom": 0, "magnetic_order": "none"}, "notes_on_the_results": {"notes": ["The line at 450 cm⁻¹ is 82% as strong as the strongest, so a small error could make them change places.", "A spectrum might not resolve the strongest and the line at 473.9 cm⁻¹. As one line, they would have an efficiency of 174 × 10⁻⁹ per cm and steradian, but only vibrations that symmetry makes equal count as one line here.", "In the vibration at 472 cm⁻¹, with the largest move of an atom taken as 0.1 Å, the first-order changes of length include −0.08 to +0.09 Å for Zr–N (2.08 to 2.27 Å long, and changing most at 2.13) and −0.06 to +0.06 Å for Zr–O (2.15 to 2.36 Å long, and changing most at 2.18).", "For the three strongest lines, the sites with at least 15% of the kinetic energy are: none in the A line at 472 cm⁻¹; N3 (18%) in the A line at 450 cm⁻¹; none in the A line at 480 cm⁻¹. An element's sites are numbered in the structure's order.", "With a least direct gap of only 2.24 eV in r²SCAN, the Raman strengths are rough, and in our test a gap of 1.2 eV gave ZnO the wrong strongest line. They grow fast as a gap narrows, so any error in the gap shows in them, and a laser of 2.33 eV that is near the real gap, or above it, gives other strengths, by resonance.", "Polar modes are given at their transverse frequencies, with only the Raman area that is scattered within about 15 cm⁻¹ of those. Their longitudinal and oblique waves scatter at other frequencies, up to 769 cm⁻¹, and are left out of the lines, the total and the shares."]}, "run_times": {"this_property": ["r²SCAN DFPT Γ-point phonons, permittivity and Born charges with their ground state (40 atoms, 3×3×3 k-mesh, further k-points of its own for the field's response): 11 min on 16 vCPUs (Intel Xeon).", "r²SCAN DFPT Raman tensors and χ⁽²⁾ with their ground state (40 atoms, 3×3×3 k-mesh, further k-points of its own for the field's response): 15 min on 16 vCPUs (Intel Xeon).", "Together these used 6.8 vCPU-hours."]}}